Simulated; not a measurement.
{"formula": "LiIrCdH6", "space_group": "F-43m", "property": "band gap", "method": {"name": "HSE06, without phonons or spin–orbit coupling, but for the values that name the coupling", "program": "dft", "known_error": "In our tests on nine compounds of Pd, Pt or Ir without moments, none an oxide, fluoride or chloride, HSE06 missed the measured gap by 0.3 eV on average, either way."}, "notes": ["If this gap lies between the filled and the empty d levels of Ir, excitations within that shell can absorb light far below it.", "HSE06's band edges were sought on its k-mesh, at points where the ground state's bands lie at or near their edges, and where its own levels pointed to a narrower gap. So a place that symmetry doesn't fix is usually taken from those bands, and is only rough.", "The change that spin–orbit coupling makes to the gap is from HSE06 made self-consistent with it.", "Coordinates of k are in the reciprocal axes of the conventional cell."], "values": {"band_gap_eV": 4.42, "gap_type": "indirect", "valence_top_at": "near k = (0.33, 0.33, 0.01)", "conduction_bottom_at": "X", "least_direct_gap_eV": 5.21, "least_direct_gap_at": "near k = (0.78, 0, 0)", "band_gap_with_spin_orbit_eV": 4.42, "least_direct_gap_with_spin_orbit_eV": 4.95}, "structure": {"cell": {"a": 6.787}, "sites": [["Li", "4a", 0, 0, 0], ["Ir", "4c", 0.25, 0.25, 0.25], ["Cd", "4b", 0.5, 0.5, 0.5], ["H", "24g", 0.0061, 0.25, 0.25]], "relaxed_in": "r²SCAN", "starting_structure": "a calculated one, made by putting other elements into a structure from the Materials Project or the Crystallography Open Database and relaxing it with the learned potential PET-OMat"}, "ground_state": {"method": "r²SCAN", "program": "dft", "energy_above_hull_meV_per_atom": 0, "band_gap_eV": 3.8, "band_gap_with_spin_orbit_eV": 3.77, "magnetic_order": "none"}, "run_times": {"this_property": ["HSE06 single point with band energies (9 atoms, 4×4×4 k-mesh, bands at 2 k-points): 8 s on 16 vCPUs (AMD EPYC).", "HSE06+SOC single point with band energies (9 atoms, 4×4×4 k-mesh, bands at 2 k-points): 34 s on 16 vCPUs (AMD EPYC).", "Together these used 11 vCPU-minutes."]}}